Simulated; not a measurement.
{"formula": "CaFeRhAs2", "space_group": "I-4m2", "property": "magnetic moments under pressure", "method": {"name": "r²SCAN, from cells of slightly less and more volume with the shape and atoms relaxed, at 0 K", "program": "dft", "known_error": "In our tests of r²SCAN on three strongly magnetic metals, the net moment's fall with pressure was within 12% of the measured one in two of them, but three times too small in YFe₂, and in 29 crystals whose d ln m/d ln V was 1 or more, another meta-GGA found no magnetic order in half, and typically differed by a factor of two in the rest."}, "notes": ["The remaining notes are on the crystal's structure and ground state.", "r²SCAN puts the magnetic metals Cr, Fe and Co too low in energy beside many of their compounds, so one that has been made can seem unstable, most of all where that element is among its competing phases.", "r²SCAN can give a metal moments that are too large, or that the real one lacks, and can choose the wrong order."], "caution": "Some of these results are doubtful; see the notes after them.", "structure": {"cell": {"a": 4.137, "c": 10.545}, "sites": [["Ca", "2a", 0, 0, 0], ["Fe", "2c", 0, 0.5, 0.25], ["Rh", "2d", 0, 0.5, 0.75], ["As", "4e", 0, 0, 0.3686]], "relaxed_in": "r²SCAN", "starting_structure": "a calculated one, made by putting other elements into a structure from the Materials Project or the Crystallography Open Database and relaxing it with the learned potential PET-OMat"}, "values": {"log_moment_slope_with_log_volume": null, "hydrostatic_bulk_modulus_GPa": null}, "ground_state": {"method": "r²SCAN", "program": "dft", "energy_above_hull_meV_per_atom": 69, "magnetic_order": "antiferromagnetic"}, "notes_on_the_results": {"notes": ["Under pressure the cell's shape doesn't follow smoothly, so the numbers that follow may be far off, and don't count as results. With 2% less and more volume (steps of 0.02 in ln V), and the shape and atoms relaxed, in the same magnetic order, the pressure changes by +1.39 and −1.08 GPa, which is a bulk modulus of 61.9 GPa. Each 1% of volume changes a by 0.08% and c by 0.84%. The integral of the spin density's size, which is 0.63 μB per atom, changes by −1.72% when squeezed and by +1.67% when stretched, so d ln m/d ln V is 0.85.", "The remaining notes are on the crystal's structure and ground state.", "In its magnetic order, a distortion strains the crystal by up to 0.2%, which is averaged out in the structure that is given."]}, "run_times": {"this_property": ["r²SCAN relaxation in a fixed cell, 8 runs (10 atoms, 560 k-points, spin-polarised): from 24 s (2 steps) to 64 s (3 steps) on 16 vCPUs (Intel Xeon), summing to 6.3 min."]}}